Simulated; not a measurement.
{"material": "CrB on Ga₂AsP(001)", "family": "metallic compounds on III–V and II–VI semiconductors", "design": {"semiconductor": "Ga2AsP", "face": "(001)", "contact": "CrB"}, "name": "CrB on Ga₂AsP(001)", "semiconductor": "Ga2AsP", "semiconductor_face": "(001)", "contact": "CrB", "contact_structure": "relaxed from COD 9008948", "contact_space_group": "Cmcm", "spin": "none, so any magnetic order is left out", "terminating_element": null, "segregated_element": null, "method": "Periodic cells of alternating semiconductor and contact, each with two interfaces and its own orientation of the contact, which takes the strain. The learned potential PET-MAD chose each cell's endings and arrangement. Our DFT code then relaxed all but the semiconductor's middle in r²SCAN (PAW, 480 eV). A barrier joins r²SCAN's Fermi level to the bulk's HSE06 band edges through the electrostatic potential in that middle, with spin–orbit coupling in the valence edge. It and the interface energy are means of the cell's two interfaces. The interface energy is against the bulk semiconductor and the strained contact, whose strain energy is the learned potential's, at the chemical potentials given, which are in the middle of any range that is left free, and against the pure element for any added atoms. That with no reservoir has each cell at the potentials that favour it least, of those that the two crystals allow with the difference between the two mixed elements held as given. A relaxation has settled once its forces are under 0.12 eV/Å and the next step promises under 0.03 eV, or once they are under 0.35 eV/Å and two steps have gained under 0.03 eV.", "check_against_measurements": {"summary": "This method failed its comparison with measurements on such contacts. Against 47 published barriers of cleanly laid contacts on III–V crystals, nearly all pure metals and two on an antimony-covered face, it was 0.30 eV off (root mean square), and 0.19 eV too low on average. The difference between two contacts on one crystal was 0.22 eV off, which is worse than the 0.17 eV of predicting none, though the difference between two semiconductors under one metal did beat that. These compounds, the ordered alloys and interface energies are unchecked. So these values are this method's, and aren't known to be a real contact's.", "properties": {}}, "notes": ["arsenic's chemical potential is against its layers as r²SCAN relaxed them, which lie much further apart than in grey arsenic", "every interface is clean and at 0 K; the search lets the outer 3 to 4 Å of each crystal mix, which for a reactive metal can take up most or all of the contact, as that may be only 11 Å thick", "the search is short and can miss the lowest arrangement, and the barriers have no image lowering or band bending", "the k-mesh is shifted to leave out the zone's centre, so states at a band's very edge aren't sampled; a negative barrier means that the Fermi level lies in the band, and its size is rough", "VASP supplied the band edges' small steps from the k-mesh to the true extrema, and the spin–orbit shift", "the two mixed elements' chemical potentials differ as the energies of formation of GaAs and GaP do, or as nearly as the contact allows", "Ga₂AsP is an ordered crystal, which stands for the alloy with equal parts"], "caution": "Some of these results are doubtful; see the notes after them.", "electron_barrier_eV": 1.2, "hole_barrier_eV": 0.61, "hse06_band_gap_eV": 1.81, "interface_energy_J_per_m2": 2.25, "interface_energy_with_no_reservoir_J_per_m2": 2.51, "values_are": "means over the cells", "cells_without_a_result": 0, "barrier_standard_error_eV": 0.1, "barrier_standard_error_is": "from the 0.14 eV by which such a contact's cells usually scatter", "chemical_potentials_against_the_elements_eV": {"Ga": -0.44, "As": -0.44, "P": -0.59, "Cr": -0.54, "B": -0.54}, "cells": [{"contact_face": "(010)", "contact_strains_percent": [1.0, 0.9], "area_angstrom2": 77.2, "formula": "As24B72Cr72Ga45P25", "electron_barrier_eV": 1.16, "hole_barrier_eV": 0.65, "interface_energy_J_per_m2": 2.14, "k_mesh": [4, 4, 1], "largest_force_eV_per_angstrom": 0.082, "relaxation_settled": true, "thickest_mixed_layer_angstrom": 0.0, "contact_atoms": 144, "contact_atoms_over_3.6_angstrom_from_the_semiconductors": 93, "structure_from_the_learned_potential": {"lattice_angstrom": [[-7.861, 3.931, 0.0], [-3.93, -7.861, 0.0], [-0.204, -3.646, 41.638]], "species": ["Cr", "Cr", "Cr", "Cr", "Cr", "Cr", "Cr", "Cr", "Cr", "B", "B", "B", "B", "B", "B", "B", "B", "B", "B", "B", "B", "B", "B", "B", "B", "B", "B", "Cr", "Cr", "Cr", "Cr", "Cr", "Cr", "Cr", "Cr", "Cr", "P", "P", "P", "P", "Ga", "Ga", "Ga", "Ga", "Ga", "As", "As", "As", "As", "As", "Ga", "Ga", "Ga", "Ga", "Ga", "P", "P", "P", "P", "P", "Ga", "Ga", "Ga", "Ga", "Ga", "As", "As", "As", "As", "As", "Ga", "Ga", "Ga", "Ga", "Ga", "P", "P", "P", "P", "P", "Ga", "Ga", "Ga", "Ga", "Ga", "As", "As", "As", "As", "As", "Ga", "Ga", "Ga", "Ga", "Ga", "P", "P", "P", "P", "P", "Ga", "Ga", "Ga", "Ga", "Ga", "As", "As", "As", "As", "As", "Ga", "Ga", "Ga", "Ga", "Ga", "P", "P", "P", "P", "P", "Ga", "Ga", "Ga", "Ga", "Ga", "As", "As", "As", "As", "P", "Cr", "Cr", "Cr", "Cr", "Cr", "Cr", "Cr", "Cr", "Cr", "B", "B", "B", "B", "B", "B", "B", "B", "B", "B", "B", "B", "B", "B", "B", "B", "B", "B", "Cr", "Cr", "Cr", "Cr", "Cr", "Cr", "Cr", "Cr", "Cr", "Cr", "Cr", "Cr", "Cr", "Cr", "Cr", "Cr", "Cr", "Cr", "B", "B", "B", "B", "B", "B", "B", "B", "B", "B", "B", "B", "B", "B", "B", "B", "B", "B", "Cr", "Cr", "Cr", "Cr", "Cr", "Cr", "Cr", "Cr", "Cr", "Cr", "Cr", "Cr", "Cr", "Cr", "Cr", "Cr", "Cr", "Cr", "B", "B", "B", "B", "B", "B", "B", "B", "B", "B", "B", "B", "B", "B", "B", "B", "B", "B", "Cr", "Cr", "Cr", "Cr", "Cr", "Cr", "Cr", "Cr", "Cr"], "cartesian_positions_angstrom": [[-3.262, -4.562, -16.028], [-4.592, -7.189, -16.028], [-7.221, -5.883, -16.021], [-1.962, -1.943, -16.018], [-8.496, -1.936, -16.02], [-5.881, -3.23, -16.016], [-9.834, -4.59, -16.015], [-4.596, -0.63, -15.977], [-7.188, 0.672, -15.976], [-5.222, -5.207, -15.424], [-7.858, -3.91, -15.426], [-10.494, -2.613, -15.422], [-2.649, 0.023, -15.379], [-9.136, 0.018, -15.378], [-3.939, -2.586, -15.372], [-7.846, 2.628, -15.368], [-6.538, -1.285, -15.304], [-5.248, 1.326, -15.303], [-6.538, -4.549, -14.492], [-9.177, -3.271, -14.491], [-2.613, -3.27, -14.466], [-1.312, -0.62, -14.462], [-3.926, -5.875, -14.399], [-3.94, 0.683, -14.318], [-7.845, -0.642, -14.315], [-5.232, -1.939, -14.293], [-6.552, 1.979, -14.29], [-5.901, -6.488, -13.822], [-9.813, -1.33, -13.818], [-7.215, -2.662, -13.782], [-8.496, -5.156, -13.782], [-4.552, -3.914, -13.755], [-11.159, -3.907, -13.752], [-8.558, 1.346, -13.746], [-3.227, -1.306, -13.745], [-5.889, 0.017, -13.67], [-2.454, -3.434, -12.482], [-9.401, -3.219, -12.479], [-1.488, -0.432, -12.478], [-6.311, -4.603, -12.478], [-7.265, 0.105, -11.543], [-4.506, -0.117, -11.542], [-11.481, -3.976, -11.062], [-4.234, -3.902, -11.056], [-7.864, -3.934, -10.8], [-4.008, 1.754, -9.772], [-7.782, -1.76, -9.771], [-7.738, 1.845, -9.767], [-4.056, -1.859, -9.762], [-3.928, -5.904, -9.728], [-1.967, -1.967, -8.424], [-5.934, -5.964, -8.328], [-9.786, -1.899, -8.327], [-5.881, 1.934, -8.23], [-5.912, -1.938, -8.226], [-9.81, -3.9, -6.98], [-1.967, -3.889, -6.981], [-5.912, -3.967, -6.979], [-5.896, -0.002, -6.886], [-1.963, -0.046, -6.982], [-7.861, -3.931, -5.61], [-7.861, 0.0, -5.61], [-3.93, -3.931, -5.61], [-3.93, 0.0, -5.61], [0.0, 0.0, -5.61], [-7.861, -1.965, -4.171], [-7.861, 1.965, -4.171], [-3.93, -1.965, -4.171], [-3.93, 1.965, -4.171], [-3.93, -5.896, -4.171], [-9.826, -1.965, -2.731], [-1.965, -1.965, -2.731], [-5.896, -1.965, -2.731], [-5.896, 1.965, -2.731], [-5.896, -5.896, -2.731], [-9.826, -3.931, -1.39], [-1.965, -3.931, -1.39], [-5.896, -3.931, -1.39], [-5.896, 0.0, -1.39], [-1.965, 0.0, -1.39], [-7.861, -3.931, -0.048], [-7.861, 0.0, -0.048], [-3.93, -3.931, -0.048], [-3.93, 0.0, -0.048], [0.0, 0.0, -0.048], [-7.861, -1.965, 1.39], [-7.861, 1.965, 1.39], [-3.93, -1.965, 1.39], [-3.93, 1.965, 1.39], [-3.93, -5.896, 1.39], [-9.826, -1.965, 2.83], [-1.965, -1.965, 2.83], [-5.896, -1.965, 2.83], [-5.896, 1.965, 2.83], [-5.896, -5.896, 2.83], [-9.826, -3.931, 4.172], [-1.965, -3.931, 4.172], [-5.896, -3.931, 4.172], [-5.896, 0.0, 4.172], [-1.965, 0.0, 4.172], [-7.861, -3.931, 5.513], [-7.861, 0.0, 5.513], [-3.93, -3.931, 5.513], [-3.93, 0.0, 5.513], [0.0, 0.0, 5.513], [-7.886, -1.976, 6.954], [-7.873, 1.97, 6.899], [-3.93, -1.942, 6.992], [-3.924, 1.955, 6.985], [-3.915, -5.904, 6.956], [-5.953, 1.981, 8.35], [-5.943, -1.889, 8.393], [-1.916, -1.999, 8.389], [-5.853, -5.943, 8.409], [-9.833, -1.972, 8.433], [-5.908, -3.882, 9.72], [-9.573, -0.007, 9.721], [-6.065, 0.103, 9.772], [-9.894, -4.015, 9.789], [-1.718, -0.05, 9.808], [-3.777, -4.022, 10.648], [-3.888, 0.11, 10.612], [-7.889, -4.046, 11.027], [-7.611, 3.68, 11.625], [-7.088, 0.611, 12.163], [-2.098, -2.27, 12.469], [-7.381, -6.101, 12.461], [-8.579, -2.209, 12.474], [-4.869, -1.228, 12.514], [-3.775, -5.102, 12.682], [-8.033, 2.286, 13.884], [-10.696, -2.928, 13.911], [-9.421, -0.35, 13.963], [-8.043, -4.264, 13.986], [-5.37, 0.932, 14.016], [-2.876, -0.368, 14.021], [-4.106, -3.006, 14.024], [-6.755, -1.64, 14.031], [-5.482, -5.598, 14.057], [-6.076, 2.929, 14.535], [-0.878, 0.293, 14.571], [-7.392, 0.324, 14.594], [-6.105, -3.627, 14.611], [-2.153, -2.304, 14.652], [-8.724, -2.328, 14.664], [-3.499, -4.95, 14.711], [-3.482, 1.612, 14.716], [-4.789, -1.016, 14.722], [-7.397, 3.583, 15.532], [-8.701, 0.966, 15.575], [-4.799, 2.287, 15.606], [-10.032, -1.671, 15.611], [-7.409, -2.972, 15.624], [-6.107, -0.337, 15.63], [-2.168, 0.936, 15.631], [-3.469, -1.67, 15.647], [-4.806, -4.286, 15.651], [-6.752, 1.632, 16.214], [-1.489, -1.014, 16.224], [-8.075, -0.994, 16.228], [-9.385, -3.63, 16.227], [-2.807, -3.631, 16.244], [-4.133, -6.275, 16.243], [-5.448, -2.322, 16.261], [-6.767, -4.93, 16.265], [-4.136, 0.303, 16.277], [-6.102, -0.349, 17.878], [-4.793, 2.272, 17.874], [-7.411, -2.97, 17.877], [-3.474, -1.663, 17.882], [-2.165, 0.956, 17.879], [-4.789, -4.285, 17.884], [-8.715, 0.96, 17.865], [-7.407, 3.577, 17.857], [-10.03, -1.664, 17.873], [-4.134, 0.303, 18.497], [-6.755, -4.939, 18.495], [-5.444, -2.317, 18.492], [-1.51, -1.008, 18.482], [-4.133, -6.251, 18.487], [-2.822, -3.63, 18.488], [-6.754, 1.614, 18.479], [-9.375, -3.627, 18.483], [-8.065, -1.006, 18.483], [-5.446, 0.96, 19.506], [-8.066, -4.282, 19.507], [-6.755, -1.661, 19.507], [-2.82, -0.353, 19.508], [-5.442, -5.595, 19.51], [-4.132, -2.974, 19.51], [-8.062, 2.269, 19.499], [-10.684, -2.975, 19.502], [-9.372, -0.352, 19.503], [-3.478, 1.614, 20.122], [-6.099, -3.627, 20.123], [-4.789, -1.007, 20.122], [-0.854, 0.301, 20.118], [-3.476, -4.939, 20.121], [-2.164, -2.318, 20.119], [-6.1, 2.925, 20.117], [-8.719, -2.316, 20.12], [-7.409, 0.305, 20.118], [-5.442, 0.959, 21.75], [-8.059, -4.279, 21.756], [-6.752, -1.665, 21.755], [-2.822, -0.35, 21.75], [-5.442, -5.588, 21.756], [-4.135, -2.973, 21.756], [-8.062, 2.269, 21.749], [-10.681, -2.969, 21.752], [-9.374, -0.353, 21.752], [-3.475, 1.618, 22.365], [-6.097, -3.627, 22.374], [-4.79, -1.01, 22.365], [-0.856, 0.307, 22.362], [-3.479, -4.937, 22.368], [-2.169, -2.319, 22.362], [-6.095, 2.926, 22.362], [-8.716, -2.317, 22.367], [-7.408, 0.3, 22.362], [-4.784, 2.271, 23.38], [-7.406, -2.972, 23.393], [-6.098, -0.354, 23.382], [-2.165, 0.962, 23.381], [-4.788, -4.281, 23.393], [-3.479, -1.663, 23.38], [-7.405, 3.582, 23.377], [-10.027, -1.661, 23.382], [-8.719, 0.956, 23.377], [-6.749, -4.933, 24.017], [-5.444, -2.319, 24.017], [-4.131, 0.305, 23.989], [-4.132, -6.242, 24.003], [-2.827, -3.627, 24.001], [-1.511, -1.005, 23.986], [-9.365, -3.625, 24.001], [-8.06, -1.01, 24.004], [-6.751, 1.614, 23.987]]}, "structure_relaxed_in_r2scan": {"lattice_angstrom": [[-7.861, 3.931, 0.0], [-3.93, -7.861, 0.0], [-0.212, -3.664, 41.627]], "species": ["Cr", "Cr", "Cr", "Cr", "Cr", "Cr", "Cr", "Cr", "Cr", "B", "B", "B", "B", "B", "B", "B", "B", "B", "B", "B", "B", "B", "B", "B", "B", "B", "B", "Cr", "Cr", "Cr", "Cr", "Cr", "Cr", "Cr", "Cr", "Cr", "P", "P", "P", "P", "Ga", "Ga", "Ga", "Ga", "Ga", "As", "As", "As", "As", "As", "Ga", "Ga", "Ga", "Ga", "Ga", "P", "P", "P", "P", "P", "Ga", "Ga", "Ga", "Ga", "Ga", "As", "As", "As", "As", "As", "Ga", "Ga", "Ga", "Ga", "Ga", "P", "P", "P", "P", "P", "Ga", "Ga", "Ga", "Ga", "Ga", "As", "As", "As", "As", "As", "Ga", "Ga", "Ga", "Ga", "Ga", "P", "P", "P", "P", "P", "Ga", "Ga", "Ga", "Ga", "Ga", "As", "As", "As", "As", "As", "Ga", "Ga", "Ga", "Ga", "Ga", "P", "P", "P", "P", "P", "Ga", "Ga", "Ga", "Ga", "Ga", "As", "As", "As", "As", "P", "Cr", "Cr", "Cr", "Cr", "Cr", "Cr", "Cr", "Cr", "Cr", "B", "B", "B", "B", "B", "B", "B", "B", "B", "B", "B", "B", "B", "B", "B", "B", "B", "B", "Cr", "Cr", "Cr", "Cr", "Cr", "Cr", "Cr", "Cr", "Cr", "Cr", "Cr", "Cr", "Cr", "Cr", "Cr", "Cr", "Cr", "Cr", "B", "B", "B", "B", "B", "B", "B", "B", "B", "B", "B", "B", "B", "B", "B", "B", "B", "B", "Cr", "Cr", "Cr", "Cr", "Cr", "Cr", "Cr", "Cr", "Cr", "Cr", "Cr", "Cr", "Cr", "Cr", "Cr", "Cr", "Cr", "Cr", "B", "B", "B", "B", "B", "B", "B", "B", "B", "B", "B", "B", "B", "B", "B", "B", "B", "B", "Cr", "Cr", "Cr", "Cr", "Cr", "Cr", "Cr", "Cr", "Cr"], "cartesian_positions_angstrom": [[-3.274, -4.565, -16.027], [-4.584, -7.195, -16.026], [-7.229, -5.887, -16.023], [-1.963, -1.949, -16.024], [-8.49, -1.942, -16.022], [-5.885, -3.235, -16.009], [-9.835, -4.593, -16.009], [-4.589, -0.64, -15.971], [-7.198, 0.673, -15.972], [-5.226, -5.217, -15.407], [-7.86, -3.915, -15.401], [-10.493, -2.611, -15.406], [-2.646, 0.019, -15.368], [-9.143, 0.013, -15.368], [-3.939, -2.59, -15.349], [-7.85, 2.622, -15.348], [-6.535, -1.29, -15.295], [-5.254, 1.322, -15.294], [-6.542, -4.555, -14.464], [-9.177, -3.275, -14.463], [-2.613, -3.269, -14.434], [-1.315, -0.631, -14.432], [-3.929, -5.88, -14.41], [-3.941, 0.679, -14.33], [-7.848, -0.647, -14.331], [-5.231, -1.946, -14.292], [-6.558, 1.977, -14.29], [-5.908, -6.487, -13.821], [-9.81, -1.343, -13.819], [-7.224, -2.653, -13.781], [-8.494, -5.176, -13.78], [-4.552, -3.929, -13.757], [-11.167, -3.9, -13.757], [-8.564, 1.322, -13.729], [-3.224, -1.292, -13.728], [-5.894, 0.014, -13.697], [-2.437, -3.452, -12.425], [-9.398, -3.224, -12.444], [-1.501, -0.433, -12.422], [-6.32, -4.608, -12.444], [-7.319, 0.191, -11.586], [-4.465, -0.184, -11.586], [-11.488, -3.971, -11.039], [-4.23, -3.885, -11.036], [-7.863, -3.928, -10.744], [-3.988, 1.725, -9.78], [-7.801, -1.72, -9.78], [-7.736, 1.864, -9.735], [-4.056, -1.858, -9.732], [-3.929, -5.894, -9.715], [-1.966, -1.964, -8.399], [-5.941, -5.96, -8.314], [-9.779, -1.898, -8.314], [-5.856, 1.934, -8.226], [-5.936, -1.932, -8.224], [-9.807, -3.902, -6.972], [-1.968, -3.89, -6.966], [-5.914, -3.958, -6.971], [-5.896, 0.001, -6.88], [-1.962, -0.038, -6.967], [-7.861, -3.931, -5.61], [-7.861, 0.0, -5.61], [-3.93, -3.931, -5.61], [-3.93, 0.0, -5.61], [0.0, 0.0, -5.61], [-7.861, -1.965, -4.171], [-7.861, 1.965, -4.171], [-3.93, -1.965, -4.171], [-3.93, 1.965, -4.171], [-3.93, -5.896, -4.171], [-9.826, -1.965, -2.731], [-1.965, -1.965, -2.731], [-5.896, -1.965, -2.731], [-5.896, 1.965, -2.731], [-5.896, -5.896, -2.731], [-9.826, -3.931, -1.39], [-1.965, -3.931, -1.39], [-5.896, -3.931, -1.39], [-5.896, 0.0, -1.39], [-1.965, 0.0, -1.39], [-7.861, -3.931, -0.048], [-7.861, 0.0, -0.048], [-3.93, -3.931, -0.048], [-3.93, 0.0, -0.048], [0.0, 0.0, -0.048], [-7.861, -1.965, 1.39], [-7.861, 1.965, 1.39], [-3.93, -1.965, 1.39], [-3.93, 1.965, 1.39], [-3.93, -5.896, 1.39], [-9.826, -1.965, 2.83], [-1.965, -1.965, 2.83], [-5.896, -1.965, 2.83], [-5.896, 1.965, 2.83], [-5.896, -5.896, 2.83], [-9.826, -3.931, 4.172], [-1.965, -3.931, 4.172], [-5.896, -3.931, 4.172], [-5.896, 0.0, 4.172], [-1.965, 0.0, 4.172], [-7.861, -3.931, 5.513], [-7.861, 0.0, 5.513], [-3.93, -3.931, 5.513], [-3.93, 0.0, 5.513], [0.0, 0.0, 5.513], [-7.886, -1.965, 6.961], [-7.863, 1.973, 6.897], [-3.921, -1.936, 6.992], [-3.896, 1.967, 6.976], [-3.902, -5.893, 6.956], [-5.921, 2.035, 8.326], [-5.936, -1.896, 8.401], [-1.901, -1.99, 8.4], [-5.83, -5.918, 8.43], [-9.831, -1.922, 8.455], [-5.899, -3.866, 9.754], [-9.611, 0.03, 9.749], [-5.964, 0.157, 9.733], [-9.874, -3.97, 9.778], [-1.663, -0.031, 9.809], [-3.793, -3.828, 10.8], [-3.809, 0.075, 10.63], [-7.888, -4.027, 11.03], [-7.599, 3.767, 11.62], [-6.8, 1.003, 11.923], [-2.047, -2.338, 12.463], [-7.402, -6.108, 12.442], [-8.566, -2.139, 12.443], [-4.929, -1.289, 12.462], [-3.87, -5.249, 12.612], [-8.038, 2.245, 13.896], [-10.723, -2.958, 13.903], [-9.386, -0.377, 13.984], [-8.058, -4.285, 13.975], [-5.399, 0.912, 13.991], [-2.864, -0.404, 13.986], [-4.138, -3.041, 13.978], [-6.756, -1.682, 14.046], [-5.514, -5.638, 14.055], [-6.088, 2.908, 14.531], [-0.89, 0.253, 14.577], [-7.399, 0.29, 14.586], [-6.121, -3.658, 14.62], [-2.169, -2.352, 14.641], [-8.733, -2.354, 14.632], [-3.506, -4.975, 14.641], [-3.501, 1.58, 14.69], [-4.793, -1.04, 14.677], [-7.41, 3.554, 15.518], [-8.708, 0.935, 15.568], [-4.812, 2.262, 15.586], [-10.044, -1.696, 15.587], [-7.424, -3.004, 15.608], [-6.11, -0.368, 15.609], [-2.185, 0.897, 15.619], [-3.486, -1.709, 15.607], [-4.812, -4.315, 15.617], [-6.762, 1.599, 16.21], [-1.505, -1.04, 16.225], [-8.084, -1.021, 16.242], [-9.402, -3.652, 16.223], [-2.827, -3.667, 16.245], [-4.138, -6.302, 16.234], [-5.451, -2.357, 16.249], [-6.78, -4.957, 16.259], [-4.143, 0.266, 16.267], [-6.112, -0.372, 17.861], [-4.8, 2.242, 17.857], [-7.424, -2.996, 17.862], [-3.484, -1.684, 17.86], [-2.177, 0.932, 17.865], [-4.795, -4.311, 17.862], [-8.726, 0.93, 17.85], [-7.421, 3.554, 17.841], [-10.038, -1.689, 17.853], [-4.144, 0.278, 18.498], [-6.763, -4.962, 18.496], [-5.454, -2.343, 18.493], [-1.521, -1.032, 18.484], [-4.142, -6.274, 18.488], [-2.831, -3.652, 18.491], [-6.764, 1.589, 18.481], [-9.386, -3.653, 18.482], [-8.074, -1.031, 18.491], [-5.455, 0.937, 19.499], [-8.076, -4.306, 19.499], [-6.764, -1.686, 19.501], [-2.83, -0.377, 19.5], [-5.451, -5.617, 19.502], [-4.142, -2.997, 19.5], [-8.072, 2.245, 19.492], [-10.694, -2.998, 19.493], [-9.382, -0.375, 19.497], [-3.487, 1.59, 20.107], [-6.108, -3.651, 20.109], [-4.799, -1.032, 20.105], [-0.865, 0.28, 20.104], [-3.484, -4.964, 20.105], [-2.176, -2.341, 20.104], [-6.109, 2.902, 20.103], [-8.733, -2.342, 20.106], [-7.418, 0.28, 20.104], [-5.45, 0.937, 21.753], [-8.07, -4.303, 21.757], [-6.762, -1.688, 21.757], [-2.832, -0.373, 21.753], [-5.453, -5.61, 21.758], [-4.145, -2.994, 21.757], [-8.07, 2.247, 21.75], [-10.689, -2.992, 21.752], [-9.384, -0.376, 21.753], [-3.484, 1.595, 22.361], [-6.106, -3.648, 22.371], [-4.799, -1.031, 22.36], [-0.866, 0.285, 22.358], [-3.489, -4.958, 22.362], [-2.178, -2.34, 22.358], [-6.105, 2.904, 22.358], [-8.725, -2.339, 22.362], [-7.417, 0.279, 22.358], [-4.793, 2.25, 23.368], [-7.417, -2.993, 23.382], [-6.107, -0.376, 23.369], [-2.176, 0.94, 23.37], [-4.796, -4.303, 23.382], [-3.49, -1.685, 23.367], [-7.416, 3.558, 23.364], [-10.037, -1.683, 23.366], [-8.727, 0.937, 23.363], [-6.757, -4.958, 24.016], [-5.456, -2.338, 24.017], [-4.141, 0.283, 23.992], [-4.138, -6.266, 24.006], [-2.833, -3.654, 24.005], [-1.527, -1.027, 23.992], [-9.38, -3.642, 24.004], [-8.074, -1.03, 24.006], [-6.756, 1.59, 23.992]]}}, {"contact_face": "(001)", "contact_strains_percent": [1.5, 0.9], "area_angstrom2": 92.7, "formula": "As24B68Cr72Ga51P31", "electron_barrier_eV": 1.24, "hole_barrier_eV": 0.57, "interface_energy_J_per_m2": 2.35, "rough_electron_barriers_at_the_semiconductors_upper_and_lower_faces_from_the_field_in_its_middle_eV": [1.18, 1.3], "k_mesh": [4, 2, 1], "largest_force_eV_per_angstrom": 0.086, "relaxation_settled": true, "thickest_mixed_layer_angstrom": 0.0, "contact_atoms": 140, "contact_atoms_over_3.6_angstrom_from_the_semiconductors": 81, "structure_from_the_learned_potential": {"lattice_angstrom": [[0.0, 7.861, 0.0], [-11.791, 0.0, 0.0], [3.053, 3.786, 36.893]], "species": ["Cr", "Cr", "Cr", "Cr", "B", "B", "Cr", "B", "B", "B", "Cr", "B", "B", "Cr", "Cr", "B", "Cr", "Cr", "Cr", "Cr", "Cr", "Cr", "Cr", "Cr", "B", "B", "B", "B", "B", "B", "B", "B", "Cr", "Cr", "B", "B", "B", "B", "B", "Cr", "Cr", "Cr", "Cr", "Cr", "Cr", "P", "P", "P", "P", "P", "P", "Ga", "Ga", "Ga", "Ga", "Ga", "Ga", "As", "As", "As", "As", "As", "As", "Ga", "Ga", "Ga", "Ga", "Ga", "Ga", "P", "P", "P", "P", "P", "P", "Ga", "Ga", "Ga", "Ga", "Ga", "Ga", "As", "As", "As", "As", "As", "As", "Ga", "Ga", "Ga", "Ga", "Ga", "Ga", "P", "P", "P", "P", "P", "P", "Ga", "Ga", "Ga", "Ga", "Ga", "Ga", "As", "As", "As", "As", "As", "As", "Ga", "Ga", "Ga", "Ga", "Ga", "Ga", "P", "P", "P", "P", "P", "P", "Ga", "Ga", "Ga", "Ga", "Ga", "Ga", "As", "As", "As", "As", "As", "As", "Ga", "Ga", "Ga", "Ga", "Ga", "Ga", "P", "Ga", "P", "P", "P", "P", "P", "Ga", "P", "Ga", "Cr", "Cr", "B", "B", "Cr", "B", "B", "Cr", "Cr", "B", "B", "B", "Cr", "Cr", "Cr", "B", "B", "B", "Cr", "B", "B", "B", "B", "B", "Cr", "Cr", "Cr", "Cr", "Cr", "Cr", "Cr", "B", "B", "Cr", "Cr", "B", "B", "Cr", "Cr", "B", "B", "B", "Cr", "Cr", "Cr", "B", "Cr", "B", "B", "B", "B", "B", "B", "B", "B", "Cr", "Cr", "Cr", "Cr", "Cr", "Cr", "Cr", "Cr", "Cr", "Cr", "Cr", "Cr", "Cr", "Cr", "Cr", "Cr", "B", "B", "B", "B", "B", "B", "B", "B", "B", "B", "B", "B", "B", "B", "B", "B", "Cr", "Cr", "Cr", "Cr", "Cr", "Cr", "Cr", "Cr"], "cartesian_positions_angstrom": [[-11.557, 7.851, -16.443], [-7.133, 3.922, -16.441], [-8.614, 7.856, -16.442], [-10.086, 3.921, -16.434], [-7.136, 1.636, -16.443], [-8.61, 5.561, -16.443], [-4.188, 3.912, -16.428], [-2.722, 5.568, -16.434], [-1.233, 1.641, -16.434], [-11.561, 5.551, -16.431], [-1.242, 3.92, -16.423], [-10.088, 1.639, -16.429], [-5.659, 5.572, -16.426], [-2.712, 7.856, -16.411], [-5.656, 7.854, -16.41], [-4.183, 1.62, -16.389], [-5.667, 2.28, -15.061], [-10.083, 6.201, -15.055], [-2.701, 2.284, -15.048], [-1.249, 6.214, -15.046], [-8.611, 2.293, -15.029], [-7.142, 6.227, -15.028], [-11.544, 2.281, -15.004], [-4.192, 6.227, -14.996], [-5.665, 4.554, -14.987], [-10.091, 0.618, -14.983], [-7.13, 0.607, -14.979], [-2.71, 4.542, -14.974], [-1.222, 0.622, -14.969], [-8.628, 4.526, -14.97], [-11.54, 4.499, -14.926], [-4.204, 0.608, -14.875], [-8.612, 7.819, -13.642], [-7.133, 3.88, -13.638], [-8.503, 5.582, -13.597], [-7.244, 1.66, -13.595], [-2.831, 5.587, -13.583], [-1.126, 1.682, -13.571], [-11.552, 5.586, -13.569], [-4.188, 3.896, -13.556], [-2.669, 0.037, -13.545], [-11.543, 7.814, -13.521], [-1.254, 3.992, -13.485], [-5.743, 0.081, -13.422], [-10.032, 4.054, -13.347], [-5.701, 5.657, -13.166], [-10.053, 1.746, -13.168], [-5.686, 2.321, -12.718], [-2.702, 2.267, -12.707], [-1.356, 6.237, -12.579], [-9.96, 6.301, -12.566], [-4.226, 0.056, -11.361], [-7.504, 7.819, -11.344], [-8.184, 3.87, -11.327], [-11.482, 3.849, -11.272], [-3.982, 4.046, -11.091], [-11.718, 0.063, -11.045], [-7.839, 5.854, -9.836], [-7.876, 1.915, -9.824], [-3.991, 1.976, -9.735], [-3.919, 6.035, -9.733], [-11.734, 5.838, -9.728], [-0.014, 2.021, -9.667], [-5.918, 5.873, -8.33], [-9.758, 5.899, -8.314], [-5.952, 1.99, -8.308], [-1.932, 5.908, -8.315], [-9.78, 1.917, -8.302], [-2.034, 1.975, -8.293], [-9.817, 7.84, -6.941], [-9.808, 3.914, -6.968], [-5.911, 7.858, -6.972], [-5.902, 3.935, -6.947], [-1.962, 7.867, -6.952], [-1.974, 3.944, -6.954], [-7.861, 7.862, -5.61], [-7.861, 3.931, -5.61], [-3.93, 7.862, -5.61], [-3.93, 3.931, -5.61], [0.0, 0.0, -5.61], [0.0, 3.931, -5.61], [-7.861, 1.965, -4.171], [-7.861, 5.896, -4.171], [-3.93, 1.965, -4.171], [-3.93, 5.896, -4.171], [-11.791, 1.965, -4.171], [-11.791, 5.896, -4.171], [-9.826, 1.965, -2.731], [-9.826, 5.896, -2.731], [-5.896, 1.965, -2.731], [-5.896, 5.896, -2.731], [-1.965, 1.965, -2.731], [-1.965, 5.896, -2.731], [-9.826, 7.862, -1.39], [-9.826, 3.931, -1.39], [-5.896, 7.862, -1.39], [-5.896, 3.931, -1.39], [-1.965, 7.862, -1.39], [-1.965, 3.931, -1.39], [-7.861, 7.862, -0.048], [-7.861, 3.931, -0.048], [-3.93, 7.862, -0.048], [-3.93, 3.931, -0.048], [0.0, 0.0, -0.048], [0.0, 3.931, -0.048], [-7.861, 1.965, 1.39], [-7.861, 5.896, 1.39], [-3.93, 1.965, 1.39], [-3.93, 5.896, 1.39], [-11.791, 1.965, 1.39], [-11.791, 5.896, 1.39], [-9.826, 1.965, 2.83], [-9.826, 5.896, 2.83], [-5.896, 1.965, 2.83], [-5.896, 5.896, 2.83], [-1.965, 1.965, 2.83], [-1.965, 5.896, 2.83], [-9.826, 7.862, 4.172], [-9.826, 3.931, 4.172], [-5.896, 7.862, 4.172], [-5.896, 3.931, 4.172], [-1.965, 7.862, 4.172], [-1.965, 3.931, 4.172], [-7.861, 7.862, 5.513], [-7.861, 3.931, 5.513], [-3.93, 7.862, 5.513], [-3.93, 3.931, 5.513], [0.0, 0.0, 5.513], [0.0, 3.931, 5.513], [-7.83, 1.986, 6.867], [-7.867, 5.883, 6.949], [-3.93, 1.995, 7.028], [-3.937, 5.834, 7.024], [-11.846, 1.959, 6.948], [-11.833, 5.919, 6.988], [-1.942, 1.939, 8.534], [-9.862, 5.567, 8.324], [-1.955, 5.858, 8.508], [-5.957, 5.76, 8.456], [-9.832, 2.027, 8.246], [-5.963, 1.908, 8.44], [-5.829, 7.724, 9.815], [-8.681, 0.673, 9.894], [-6.534, 3.826, 9.86], [-2.294, 7.779, 9.897], [-10.002, 3.732, 9.905], [-1.424, 4.035, 10.026], [-11.355, 0.362, 10.209], [-8.47, 6.09, 10.463], [-4.082, 2.288, 10.894], [-4.1, 5.58, 11.137], [-4.086, 0.086, 11.556], [-8.446, 3.825, 11.666], [-1.207, 5.372, 11.772], [-11.443, 1.51, 11.764], [-11.458, 3.807, 11.726], [-6.93, 5.45, 11.834], [-10.016, 5.442, 11.843], [-1.141, 7.705, 11.875], [-7.018, 7.724, 11.821], [-2.558, 1.532, 11.885], [-8.5, 1.539, 11.857], [-5.611, 1.548, 11.887], [-9.986, 7.676, 11.945], [-5.577, 3.709, 11.925], [-2.611, 3.702, 11.939], [-9.959, 4.368, 13.19], [-2.64, 0.446, 13.232], [-11.451, 0.486, 13.24], [-11.468, 6.042, 13.222], [-5.539, 0.452, 13.225], [-4.086, 4.438, 13.229], [-7.046, 4.405, 13.236], [-1.127, 4.387, 13.228], [-8.494, 0.472, 13.246], [-8.502, 6.058, 13.273], [-1.127, 2.131, 13.258], [-9.977, 2.142, 13.262], [-2.576, 6.074, 13.26], [-5.576, 6.086, 13.292], [-7.03, 2.147, 13.284], [-4.085, 2.135, 13.351], [-4.078, 5.443, 14.674], [-9.981, 5.413, 14.678], [-11.45, 3.776, 14.68], [-1.139, 7.702, 14.7], [-1.139, 5.42, 14.683], [-11.447, 1.495, 14.694], [-8.504, 3.776, 14.689], [-4.085, 7.7, 14.696], [-7.03, 5.427, 14.7], [-8.511, 1.496, 14.701], [-2.599, 1.48, 14.71], [-9.979, 7.705, 14.71], [-7.025, 7.708, 14.7], [-2.61, 3.781, 14.709], [-5.564, 1.481, 14.714], [-5.556, 3.786, 14.718], [-11.453, 0.468, 16.136], [-9.982, 4.398, 16.129], [-2.604, 0.464, 16.143], [-1.132, 4.398, 16.133], [-5.559, 0.464, 16.145], [-4.08, 4.406, 16.133], [-8.507, 0.468, 16.139], [-7.034, 4.399, 16.139], [-11.452, 6.052, 16.127], [-9.98, 2.121, 16.139], [-2.605, 6.049, 16.138], [-1.13, 2.123, 16.139], [-5.553, 6.05, 16.142], [-4.08, 2.121, 16.144], [-8.509, 6.052, 16.131], [-7.033, 2.122, 16.141], [-11.453, 3.776, 17.576], [-9.981, 7.706, 17.581], [-2.603, 3.776, 17.582], [-1.132, 7.704, 17.582], [-5.555, 3.778, 17.578], [-4.079, 7.706, 17.576], [-8.508, 3.778, 17.575], [-7.034, 7.707, 17.581], [-11.453, 1.497, 17.58], [-9.982, 5.428, 17.575], [-2.605, 1.498, 17.581], [-1.132, 5.424, 17.581], [-5.557, 1.498, 17.58], [-4.079, 5.429, 17.578], [-8.509, 1.497, 17.58], [-7.034, 5.431, 17.576], [-11.453, 0.467, 19.02], [-9.982, 4.398, 19.018], [-2.605, 0.47, 19.021], [-1.131, 4.397, 19.034], [-5.556, 0.465, 19.014], [-4.079, 4.394, 19.016], [-8.509, 0.465, 19.019], [-7.033, 4.401, 19.016], [-11.454, 6.048, 19.018], [-9.98, 2.12, 19.02], [-2.599, 6.048, 19.019], [-1.134, 2.122, 19.025], [-5.559, 6.05, 19.017], [-4.079, 2.12, 19.02], [-8.505, 6.05, 19.02], [-7.033, 2.12, 19.018]]}, "structure_relaxed_in_r2scan": {"lattice_angstrom": [[0.0, 7.861, 0.0], [-11.791, 0.0, 0.0], [3.034, 3.783, 36.906]], "species": ["Cr", "Cr", "Cr", "Cr", "B", "B", "Cr", "B", "B", "B", "Cr", "B", "B", "Cr", "Cr", "B", "Cr", "Cr", "Cr", "Cr", "Cr", "Cr", "Cr", "Cr", "B", "B", "B", "B", "B", "B", "B", "B", "Cr", "Cr", "B", "B", "B", "B", "B", "Cr", "Cr", "Cr", "Cr", "Cr", "Cr", "P", "P", "P", "P", "P", "P", "Ga", "Ga", "Ga", "Ga", "Ga", "Ga", "As", "As", "As", "As", "As", "As", "Ga", "Ga", "Ga", "Ga", "Ga", "Ga", "P", "P", "P", "P", "P", "P", "Ga", "Ga", "Ga", "Ga", "Ga", "Ga", "As", "As", "As", "As", "As", "As", "Ga", "Ga", "Ga", "Ga", "Ga", "Ga", "P", "P", "P", "P", "P", "P", "Ga", "Ga", "Ga", "Ga", "Ga", "Ga", "As", "As", "As", "As", "As", "As", "Ga", "Ga", "Ga", "Ga", "Ga", "Ga", "P", "P", "P", "P", "P", "P", "Ga", "Ga", "Ga", "Ga", "Ga", "Ga", "As", "As", "As", "As", "As", "As", "Ga", "Ga", "Ga", "Ga", "Ga", "Ga", "P", "Ga", "P", "P", "P", "P", "P", "Ga", "P", "Ga", "Cr", "Cr", "B", "B", "Cr", "B", "B", "Cr", "Cr", "B", "B", "B", "Cr", "Cr", "Cr", "B", "B", "B", "Cr", "B", "B", "B", "B", "B", "Cr", "Cr", "Cr", "Cr", "Cr", "Cr", "Cr", "B", "B", "Cr", "Cr", "B", "B", "Cr", "Cr", "B", "B", "B", "Cr", "Cr", "Cr", "B", "Cr", "B", "B", "B", "B", "B", "B", "B", "B", "Cr", "Cr", "Cr", "Cr", "Cr", "Cr", "Cr", "Cr", "Cr", "Cr", "Cr", "Cr", "Cr", "Cr", "Cr", "Cr", "B", "B", "B", "B", "B", "B", "B", "B", "B", "B", "B", "B", "B", "B", "B", "B", "Cr", "Cr", "Cr", "Cr", "Cr", "Cr", "Cr", "Cr"], "cartesian_positions_angstrom": [[-11.557, 7.846, -16.454], [-7.131, 3.916, -16.427], [-8.607, 7.849, -16.437], [-10.082, 3.922, -16.456], [-7.137, 1.633, -16.442], [-8.614, 5.549, -16.444], [-4.185, 3.911, -16.432], [-2.717, 5.567, -16.435], [-1.222, 1.636, -16.436], [-11.554, 5.546, -16.432], [-1.238, 3.916, -16.426], [-10.089, 1.629, -16.433], [-5.655, 5.569, -16.43], [-2.708, 7.858, -16.409], [-5.659, 7.862, -16.411], [-4.179, 1.619, -16.383], [-5.668, 2.27, -15.047], [-10.082, 6.191, -15.049], [-2.692, 2.275, -15.05], [-1.232, 6.197, -15.035], [-8.613, 2.277, -15.051], [-7.152, 6.211, -15.053], [-11.544, 2.272, -15.018], [-4.185, 6.206, -15.003], [-5.662, 4.557, -14.979], [-10.094, 0.606, -14.982], [-7.136, 0.598, -14.975], [-2.706, 4.533, -14.981], [-1.211, 0.611, -14.976], [-8.632, 4.513, -14.964], [-11.53, 4.503, -14.924], [-4.201, 0.607, -14.871], [-8.639, 7.815, -13.656], [-7.116, 3.888, -13.647], [-8.515, 5.563, -13.587], [-7.247, 1.636, -13.589], [-2.816, 5.562, -13.576], [-1.12, 1.664, -13.572], [-11.537, 5.577, -13.551], [-4.192, 3.899, -13.583], [-2.655, 0.018, -13.58], [-11.538, 7.812, -13.552], [-1.256, 3.979, -13.513], [-5.726, 0.066, -13.45], [-10.041, 4.044, -13.338], [-5.737, 5.661, -13.157], [-10.033, 1.748, -13.168], [-5.692, 2.308, -12.67], [-2.7, 2.245, -12.696], [-1.365, 6.224, -12.532], [-9.938, 6.313, -12.477], [-4.222, 0.095, -11.386], [-7.54, 7.854, -11.353], [-8.212, 3.91, -11.328], [-11.492, 3.858, -11.27], [-4.004, 4.057, -11.102], [-11.682, 0.039, -11.053], [-7.839, 5.883, -9.833], [-7.878, 1.946, -9.829], [-3.984, 1.991, -9.726], [-3.915, 6.06, -9.748], [-11.747, 5.83, -9.7], [-0.015, 2.013, -9.676], [-5.913, 5.888, -8.323], [-9.756, 5.906, -8.3], [-5.953, 1.999, -8.302], [-1.947, 5.906, -8.296], [-9.783, 1.929, -8.296], [-2.024, 1.97, -8.28], [-9.819, 7.849, -6.939], [-9.806, 3.921, -6.966], [-5.913, 7.867, -6.972], [-5.899, 3.946, -6.948], [-1.96, 7.865, -6.948], [-1.978, 3.941, -6.952], [-7.861, 7.862, -5.61], [-7.861, 3.931, -5.61], [-3.93, 7.862, -5.61], [-3.93, 3.931, -5.61], [0.0, 0.0, -5.61], [0.0, 3.931, -5.61], [-7.861, 1.965, -4.171], [-7.861, 5.896, -4.171], [-3.93, 1.965, -4.171], [-3.93, 5.896, -4.171], [-11.791, 1.965, -4.171], [-11.791, 5.896, -4.171], [-9.826, 1.965, -2.731], [-9.826, 5.896, -2.731], [-5.896, 1.965, -2.731], [-5.896, 5.896, -2.731], [-1.965, 1.965, -2.731], [-1.965, 5.896, -2.731], [-9.826, 7.862, -1.39], [-9.826, 3.931, -1.39], [-5.896, 7.862, -1.39], [-5.896, 3.931, -1.39], [-1.965, 7.862, -1.39], [-1.965, 3.931, -1.39], [-7.861, 7.862, -0.048], [-7.861, 3.931, -0.048], [-3.93, 7.862, -0.048], [-3.93, 3.931, -0.048], [0.0, 0.0, -0.048], [0.0, 3.931, -0.048], [-7.861, 1.965, 1.39], [-7.861, 5.896, 1.39], [-3.93, 1.965, 1.39], [-3.93, 5.896, 1.39], [-11.791, 1.965, 1.39], [-11.791, 5.896, 1.39], [-9.826, 1.965, 2.83], [-9.826, 5.896, 2.83], [-5.896, 1.965, 2.83], [-5.896, 5.896, 2.83], [-1.965, 1.965, 2.83], [-1.965, 5.896, 2.83], [-9.826, 7.862, 4.172], [-9.826, 3.931, 4.172], [-5.896, 7.862, 4.172], [-5.896, 3.931, 4.172], [-1.965, 7.862, 4.172], [-1.965, 3.931, 4.172], [-7.861, 7.862, 5.513], [-7.861, 3.931, 5.513], [-3.93, 7.862, 5.513], [-3.93, 3.931, 5.513], [0.0, 0.0, 5.513], [0.0, 3.931, 5.513], [-7.792, 1.993, 6.893], [-7.854, 5.884, 6.91], [-3.906, 1.99, 7.002], [-3.939, 5.837, 7.032], [-11.836, 1.965, 6.966], [-11.807, 5.925, 7.001], [-1.96, 1.968, 8.565], [-9.8, 5.677, 8.341], [-1.948, 5.882, 8.511], [-5.97, 5.827, 8.462], [-9.795, 2.02, 8.258], [-5.887, 1.966, 8.475], [-5.819, 7.792, 9.828], [-8.717, 0.634, 9.93], [-6.532, 3.911, 9.89], [-2.32, 7.789, 9.916], [-10.007, 3.816, 9.897], [-1.46, 4.06, 10.021], [-11.405, 0.495, 10.228], [-8.553, 6.071, 10.552], [-4.09, 2.268, 10.789], [-4.072, 5.54, 11.15], [-4.093, 0.029, 11.594], [-8.502, 3.778, 11.719], [-1.222, 5.391, 11.799], [-11.485, 1.525, 11.824], [-11.479, 3.825, 11.693], [-6.946, 5.42, 11.826], [-10.076, 5.444, 11.876], [-1.18, 7.691, 11.905], [-7.006, 7.703, 11.842], [-2.585, 1.502, 11.874], [-8.515, 1.534, 11.864], [-5.602, 1.515, 11.863], [-10.055, 7.664, 11.962], [-5.578, 3.691, 11.96], [-2.611, 3.68, 11.976], [-9.995, 4.367, 13.217], [-2.661, 0.446, 13.255], [-11.49, 0.488, 13.266], [-11.485, 6.054, 13.286], [-5.551, 0.442, 13.234], [-4.098, 4.427, 13.25], [-7.066, 4.394, 13.236], [-1.132, 4.392, 13.248], [-8.513, 0.458, 13.24], [-8.521, 6.05, 13.321], [-1.172, 2.129, 13.305], [-9.991, 2.122, 13.301], [-2.588, 6.052, 13.304], [-5.602, 6.064, 13.303], [-7.036, 2.131, 13.289], [-4.1, 2.126, 13.339], [-4.097, 5.431, 14.697], [-10.002, 5.394, 14.7], [-11.471, 3.765, 14.695], [-1.163, 7.695, 14.724], [-1.155, 5.407, 14.713], [-11.468, 1.486, 14.72], [-8.52, 3.764, 14.69], [-4.103, 7.696, 14.714], [-7.045, 5.41, 14.712], [-8.525, 1.477, 14.715], [-2.625, 1.473, 14.732], [-10.002, 7.693, 14.728], [-7.042, 7.699, 14.711], [-2.625, 3.78, 14.737], [-5.578, 1.468, 14.722], [-5.574, 3.78, 14.733], [-11.469, 0.465, 16.158], [-9.998, 4.388, 16.145], [-2.625, 0.46, 16.165], [-1.15, 4.396, 16.16], [-5.576, 0.459, 16.158], [-4.097, 4.4, 16.151], [-8.524, 0.459, 16.152], [-7.05, 4.389, 16.151], [-11.467, 6.048, 16.133], [-9.995, 2.113, 16.135], [-2.623, 6.049, 16.146], [-1.152, 2.114, 16.15], [-5.576, 6.044, 16.151], [-4.099, 2.114, 16.155], [-8.528, 6.04, 16.137], [-7.048, 2.111, 16.135], [-11.469, 3.777, 17.59], [-9.998, 7.701, 17.587], [-2.623, 3.773, 17.594], [-1.152, 7.699, 17.598], [-5.572, 3.768, 17.587], [-4.099, 7.696, 17.589], [-8.527, 3.774, 17.59], [-7.048, 7.701, 17.594], [-11.466, 1.498, 17.595], [-9.999, 5.426, 17.588], [-2.624, 1.497, 17.599], [-1.15, 5.426, 17.601], [-5.574, 1.494, 17.592], [-4.096, 5.425, 17.593], [-8.526, 1.494, 17.59], [-7.048, 5.425, 17.589], [-11.47, 0.464, 19.034], [-10.0, 4.395, 19.032], [-2.624, 0.466, 19.036], [-1.149, 4.394, 19.053], [-5.57, 0.46, 19.025], [-4.097, 4.388, 19.029], [-8.528, 0.462, 19.03], [-7.048, 4.395, 19.027], [-11.472, 6.05, 19.047], [-9.996, 2.12, 19.046], [-2.619, 6.052, 19.04], [-1.151, 2.118, 19.047], [-5.576, 6.043, 19.038], [-4.1, 2.112, 19.047], [-8.52, 6.047, 19.043], [-7.051, 2.12, 19.031]]}}], "notes_on_the_results": {"notes": ["in cells 1 and 2 the two interfaces together are rich in the semiconductor's anions, as the search could choose among a face's endings and add atoms; a real contact with fewer to draw on could have another barrier", "the search could add or remove atoms at the chemical potentials given, as if from a reservoir, and the interface energy includes what that gained; had the two crystals been their only source, with pure elements left over or the alloy's proportions shifted, the same cells would give 2.51 J/m², or less if those elements reacted in turn", "along (001) this ordered alloy is a stack of pure planes, and the search tried only three of each face's four endings, so which parent compound's layer meets the contact, and a surplus of up to a plane, may come from that limit or from only a slight preference"]}, "run_times": ["structure search with the learned potential PET-MAD, 8 runs (125 to 258 atoms): 719 to 1,435 s each on 16 vCPUs (AMD EPYC).", "r²SCAN relaxation in our DFT code, 2 runs (238 to 246 atoms): 683 to 747 s each on 16 vCPUs (AMD EPYC).", "r²SCAN single point in our DFT code (238 atoms): 591 s on 60 vCPUs (AMD EPYC).", "r²SCAN single point in our DFT code (246 atoms): 316 s on 60 vCPUs (Intel Xeon)."]}